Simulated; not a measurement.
{"formula": "RbK2LaF6", "space_group": "R3", "property": "effective masses", "method": {"name": "r²SCAN without spin–orbit coupling or phonons, as the bare bands' conductivity masses, averaged over each edge's carriers at 300 K", "program": "The DFT code and BoltzTraP2 26.3.1", "known_error": "We have no test on bands as narrow as its holes', whose masses depend strongly on the functional, and whose real carriers often hop as small polarons, while in our tests the electrons' masses of 12 semiconductors were 8% off HSE06's."}, "notes": ["A carrier's mass is the harmonic mean over directions.", "The distance to the next band is the least at one k-point, among the states within 0.1 eV of the edge.", "Coordinates of k are in the reciprocal axes of the conventional cell.", "The remaining notes are on the crystal's structure and ground state.", "The gap of a halide in r²SCAN is typically 25 to 35% too narrow, by our tests."], "structure": {"cell": {"a": 6.635, "c": 16.968}, "sites": [["Rb", "3a", 0, 0, 0], ["K", "3a", 0, 0, 0.217], ["K", "3a", 0, 0, 0.7238], ["La", "3a", 0, 0, 0.5088], ["F", "9b", 0.0383, 0.7045, 0.1147], ["F", "9b", 0.0747, 0.4005, 0.2674]], "relaxed_in": "r²SCAN", "starting_structure": "a calculated one from the Alexandria database"}, "values": {"electron_mass_mₑ": 0.63, "electron_masses_by_direction_mₑ": {"in the ab plane": 0.65, "along c": 0.6}, "electron_density_of_states_mass_mₑ": 0.63, "effective_density_of_conduction_states_at_300_K_per_cm3": 1.2e+19, "conduction_bottom_at": "Γ", "distance_to_the_next_conduction_band_eV": 0.67, "hole_mass_mₑ": 20, "hole_masses_by_direction_mₑ": {"in the ab plane": 19, "along c": 21}, "hole_density_of_states_mass_mₑ": 31, "effective_density_of_valence_states_at_300_K_per_cm3": 4.4e+21, "valence_top_at": "zone-boundary point k = (0, 0.5, 1)", "distance_to_the_next_valence_band_eV": 0.0}, "ground_state": {"method": "r²SCAN", "program": "dft", "energy_above_hull_meV_per_atom": 63, "magnetic_order": "none"}, "run_times": {"this_property": ["r²SCAN single point with band energies, 3 runs (10 atoms, 50 k-points): from 9 s (bands at 1 k-point) to 22 s (bands at 76 k-points) on 4 vCPUs (Intel Xeon), summing to 50 s.", "r²SCAN single point with band energies, 3 runs (10 atoms, 50 k-points): from 10 s to 17 s (both of those: bands at 320 k-points) on 16 vCPUs, summing to 40 s.", "BoltzTraP2, band interpolation and Boltzmann transport (10 atoms, 10 bands, 333 irreducible k-points): 6 s on 4 vCPUs (AMD EPYC).", "Together these used 14 vCPU-minutes."]}}